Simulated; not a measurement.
{"formula": "K4U3TiS8", "space_group": "R-3m", "property": "band gap", "method": {"name": "HSE06, without phonons or spin–orbit coupling", "program": "dft", "known_error": "In our tests HSE06 left no gap in two magnets that are measured to have one of about 1 eV or more."}, "notes": ["The calculation keeps the crystal's symmetry, so it could miss a gap that needs orbitals or charges to order, or atoms to pair.", "The remaining notes are on the crystal's structure and ground state.", "A partly filled 5f shell has several states in r²SCAN, and a calculation can end in one that is up to 0.1 eV per atom above the lowest, with another gap and another ranking of the magnetic orders.", "The ground state's moments on uranium are the spins alone, without the orbital moments that spin–orbit coupling brings. The real moments on uranium, and their order, may be quite different, or they may vanish.", "r²SCAN puts the filled 5f levels of uranium too high and the empty ones too low, which can close a gap.", "Without a U, r²SCAN+rVV10 can turn an insulating sulfide or selenide with moments into a metal, as r²SCAN did GaV₄S₈ in our tests, though most such metals had no gap in HSE06 either.", "r²SCAN+rVV10 can give a metal moments that are too large, or that the real one lacks, and can choose the wrong order."], "caution": "Some of these results are doubtful; see the notes after them.", "structure": {"cell": {"a": 8.011, "c": 21.816}, "sites": [["K", "3a", 0, 0, 0], ["K", "9e", 0.5, 0, 0], ["U", "9d", 0.5, 0, 0.5], ["Ti", "3b", 0, 0, 0.5], ["S", "6c", 0, 0, 0.2369], ["S", "18h", 0.1605, 0.8395, 0.567]], "relaxed_in": "r²SCAN+rVV10", "starting_structure": "a calculated one from the Alexandria database"}, "values": {"band_gap_eV": 0.0}, "ground_state": {"method": "r²SCAN+rVV10", "program": "dft", "energy_above_hull_meV_per_atom": 25, "band_gap_eV": 0.0, "band_gap_with_spin_orbit_eV": 0.0, "magnetic_order": "antiferromagnetic", "kind_of_order_is_decided_in_this_method": false}, "notes_on_the_results": {"notes": ["HSE06's state is the lower of two that were found with the d or f orbitals filled differently, by 4 meV per atom.", "The remaining notes are on the crystal's structure and ground state.", "The magnetic order is undecided, since the lowest states are too close to rank with confidence.", "The Ti ions lie on a symmetry axis and, by a rough count from the net moment, may have their d level partly filled, and no run started from a Jahn–Teller distortion that alternates from ion to ion. So r²SCAN+rVV10 could have missed a gap that needs such a distortion, or an order of the orbitals or charges.", "Spin–orbit coupling takes the ground state's density of states at the Fermi level from 0.20 to 0.02 per eV per atom."]}, "run_times": {"this_property": ["HSE06 single point with band energies, 2 runs (32 atoms, 25 k-points, bands at 7 k-points, spin-polarised): 42 to 94 min each on 32 vCPUs.", "PBEsol+U single point, 3 runs (32 atoms, 4 k-points, spin-polarised): 33 to 97 s each on 4 vCPUs (Intel Xeon), summing to 3.0 min.", "PBEsol+U search for the lowest filling of the orbitals (32 atoms, 4 k-points, spin-polarised, light settings): 12 min on 4 vCPUs (Intel Xeon).", "HSE06 single point with band energies, with its SCF unconverged, 4 runs (32 atoms, 25 k-points, bands at 7 k-points, spin-polarised): 3.8 to 18 min each on 32 vCPUs, summing to 43 min.", "Together these used 96 vCPU-hours."]}}